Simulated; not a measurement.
{"formula": "FePd2Pt2", "space_group": "I4/mmm", "property": "Bader charges", "method": {"name": "r²SCAN, with Bader's analysis of the density", "program": "our DFT code", "known_error": "In our tests on over 100 crystals, our DFT code's and VASP's mean charges of an element differed by 0.01 e in the median, and by about 0.3 e at most, in perchlorates, where our DFT code's match a calculation with all the electrons."}, "notes": ["A Bader charge is not an oxidation state: in a salt it's usually smaller, and in an alloy it also counts how the atoms share the space.", "Our own script averages the atoms' charges, and gives any maximum of the density on a bond between two like atoms of a non-metal or metalloid to those atoms.", "Electrons between the atoms, as in an electride, count as an atom's unless the density has a maximum there.", "The values leave out spin–orbit coupling.", "The remaining notes are on the crystal's structure and ground state.", "r²SCAN puts the magnetic metals Cr, Fe and Co too low in energy beside many of their compounds, so one that has been made can seem unstable, most of all where that element is among its competing phases.", "r²SCAN can give a metal moments that are too large, or that the real one lacks, and can choose the wrong order."], "caution": "The crystal's structure or ground state is in some doubt; see the notes after the results.", "structure": {"cell": {"a": 2.738, "c": 19.484}, "sites": [["Fe", "2a", 0, 0, 0], ["Pd", "4e", 0, 0, 0.1981], ["Pt", "4e", 0, 0, 0.4073]], "relaxed_in": "r²SCAN", "starting_structure": "a calculated one from the Alexandria database"}, "values": {"mean_charges_e": {"Fe": 0.87, "Pd": 0.02, "Pt": -0.46}, "mean_basin_volumes_Å3": {"Fe": 9.6, "Pd": 14.8, "Pt": 16.9}}, "ground_state": {"method": "r²SCAN", "program": "our DFT code", "energy_above_hull_meV_per_atom": 8, "magnetic_order": "antiferromagnetic", "kind_of_order_is_decided_in_this_method": false}, "notes_on_the_results": {"notes": ["The remaining notes are on the crystal's structure and ground state.", "The magnetic order is undecided, since the lowest states are too close to rank with confidence."]}, "run_times": {"this_property": ["Our DFT code, r²SCAN single point with Bader charges (10 atoms, 800 k-points, spin-polarised): 27 s on 16 vCPUs (AMD EPYC)."]}}